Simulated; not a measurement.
{"formula": "GeTe", "space_group": "Fm-3m", "property": "pair of antisites", "of": {"defect": "Ge and Te on each other's sites", "charge": 0}, "method": {"name": "r²SCAN+rVV10 supercell, relaxed in a fixed cell", "program": "dft", "known_error": "It wasn't checked against measurement; in seven tests a larger cell changed it by up to 0.34 eV, and may change it by more where the two atoms aren't neighbours or leave their sites."}, "notes": ["Only the neutral defect was calculated, though in a crystal with a gap a charged one may cost less.", "The values leave out spin–orbit coupling.", "The remaining notes are on the crystal's structure and ground state.", "A real form can lie above another if it is made at high pressure or temperature. DFT can also misrank two forms, as r²SCAN puts rutile above anatase, and hcp Co above bcc.", "With spin–orbit coupling a gap in r²SCAN+rVV10 is usually too narrow, so it needn't be nearer the real one than the gap without."], "caution": "The crystal's structure or ground state is in some doubt; see the notes after the results.", "values": {"energy_to_exchange_two_nearby_atoms_eV": null}, "structure": {"cell": {"a": 5.945}, "sites": [["Ge", "4a", 0, 0, 0], ["Te", "4b", 0.5, 0.5, 0.5]], "relaxed_in": "r²SCAN+rVV10", "starting_structure": "a calculated one from the Materials Project"}, "ground_state": {"method": "r²SCAN+rVV10", "program": "dft", "energy_above_hull_meV_per_atom": 49, "magnetic_order": "none"}, "notes_on_the_results": {"notes": ["Its energy isn't settled. The crystal itself has a lower form, into which the defect lets it relax. With both atoms back on their own sites, the supercell of 64 atoms relaxes to 11 meV per atom under the crystal, or 0.72 eV in all. There Ge has moved furthest, by 0.12 Å, and to within 0.1 Å the space group is I4mm. In a supercell of 64 atoms that repeats every 11.9 Å, the calculation gave 1.15 eV for the exchange of Ge–Te (2.97 Å). The swap is set against the supercell relaxed without it, which lies 0.72 eV under the undistorted crystal. A lone swap's energy in this crystal may be very different, so nothing here counts as a value. A learned potential (PET-OMat) finds the crystal itself ready to distort, as DFT does, so DFT started from the undistorted crystal. Other minima weren't looked for, and one may be lower.", "The remaining notes are on the crystal's structure and ground state.", "The crystal lies 49 meV per atom above another structure of this formula, one from Alexandria in space group R-3m, whose strongest bonds, judged by their lengths, form layers.", "In r²SCAN+rVV10, a gap as narrow as this crystal's is often half the real one, or less."]}, "run_times": {"this_property": ["The learned potential PET-OMat, relaxations of a supercell with an antisite pair (64 atoms, 1 defect position): 21 s on 16 vCPUs (Intel Xeon).", "r²SCAN+rVV10 relaxation in a fixed cell, 2 runs (64 atoms, 2×2×2 k-mesh): 56 s (5 steps) and 65 s (7 steps) on 16 vCPUs (AMD EPYC).", "r²SCAN+rVV10 single point, 4 runs (64 atoms): from 54 s (2×2×2 k-mesh, spin-polarised) to 67 s (32 k-points) on 16 vCPUs (AMD EPYC), summing to 4.0 min.", "r²SCAN+rVV10 single point, 2 runs (2 atoms): 3 s (1,024 k-points) and 5 s (256 k-points) on 4 vCPUs (AMD EPYC).", "Together these used 1.7 vCPU-hours.", "Its runs, timed or not, include those on the perfect crystal."]}}